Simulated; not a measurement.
{"formula": "Ag2Mg3F8", "space_group": "C2/m", "property": "spin–orbit splittings at the band edges", "method": {"name": "r²SCAN with spin–orbit coupling", "program": "dft", "known_error": "In our tests on 11 semiconductors with no atom heavier than tellurium, r²SCAN's split-off energies were typically 5% under the measured ones (in Carrier and Wei, arXiv:cond-mat/0403409), while its gaps are usually too narrow, and its spin splittings have had only one test against measurement (Sakano et al., arXiv:1205.3005)."}, "notes": ["The bands, and so the gap, were made self-consistent with spin–orbit coupling, with no atom moved.", "The crystal has an inversion, which with time reversal keeps every level twofold, so no band's spins are split.", "Coordinates of k are in the reciprocal axes of the conventional cell.", "The remaining notes are on the crystal's structure and ground state.", "r²SCAN puts Cu's and Ag's filled d levels too high, so such a compound's gap is typically 1 to 2 eV too narrow, and can close."], "caution": "The crystal's structure or ground state is in some doubt; see the notes after the results.", "structure": {"cell": {"a": 11.486, "b": 6.135, "c": 5.23, "beta": 71.46}, "sites": [["Ag", "4i", 0.2755, 0, 1.1605], ["Mg", "2a", 0, 0, 0], ["Mg", "4h", 0, 0.2594, 0.5], ["F", "4i", 0.0916, 0, 0.6008], ["F", "4i", 0.3984, 0, 0.4462], ["F", "8j", 0.0969, 0.2212, 0.1163]], "relaxed_in": "r²SCAN", "starting_structure": "a calculated one from the Alexandria database"}, "values": {"r²SCAN_gap_without_the_coupling_eV": 3.0, "r²SCAN_gap_with_the_coupling_eV": 2.89, "valence_top_at": "zone-boundary point k = (0, 0, 0.5)", "conduction_bottom_at": "Γ", "valence_spin_splitting_meV": 0, "valence_spin_splitting_coefficient_α_eV_Å": 0, "conduction_spin_splitting_meV": 0, "conduction_spin_splitting_coefficient_α_eV_Å": 0}, "ground_state": {"method": "r²SCAN", "program": "dft", "energy_above_hull_meV_per_atom": 64, "magnetic_order": "none"}, "notes_on_the_results": {"notes": ["Without the coupling, neither edge is a threefold level that lies clear of the other bands, so no split-off energy is given.", "The remaining notes are on the crystal's structure and ground state.", "The crystal's relaxation moved far from the starting structure."]}, "run_times": {"this_property": ["r²SCAN+SOC single point with band energies (13 atoms, 60 k-points, with a search for the band edges over many further k-points): 12 s on 16 vCPUs (AMD EPYC)."]}}